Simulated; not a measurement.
{"formula": "Ni", "space_group": "Fm-3m", "property": "sound speeds, the Debye temperature, and rough estimates of the thermal conductivity", "method": {"name": "Christoffel's equation for sound, starting from the crystal as relaxed in BLYP", "program": "dft", "run_in": "BLYP", "by_quantity": ["Debye temperature, longitudinal speed of sound, transverse speed of sound: BLYP, from the elastic constants"], "in_general": "The elastic constants, from strained cells in the ground state's own method, give the speeds and the Debye temperature. Cahill's model gives the conductivity of a glass, and Slack's formula a rough one for the crystal, with no scattering calculated and the anharmonicity guessed from Poisson's ratio. In our test on 51 measured crystals, with r²SCAN's elastic constants, Slack's was typically off by a factor of 2.6, either way. The ground state's own program gives the stresses. Our own scripts fit the elastic constants to them, and apply the published formulas."}, "values": {"longitudinal_sound_speed_of_a_polycrystal_in_km/s": 5.63, "shear_sound_speed_of_a_polycrystal_in_km/s": 2.97, "Debye_mean_of_the_sound_speeds_in_km/s": 3.29, "highest_sound_speed_in_any_direction_in_km/s": 5.94, "lowest_sound_speed_in_any_direction_in_km/s": 2.43, "acoustic_impedance_of_a_polycrystal_in_MRayl": 47.9, "Debye_temperature_from_the_elastic_constants_in_K": 435, "least_lattice_thermal_conductivity_at_300_K_by_Cahill's_model_in_W/(m_K)": 1.09, "lattice_thermal_conductivity_at_300_K_by_Slack's_formula_in_W/(m_K)": null}, "structure": {"cell": {"a": 3.577}, "sites": [["Ni", "4a", 0, 0, 0]], "relaxed_in": "BLYP", "starting_structure": "a measured one from the Crystallography Open Database"}, "notes_on_the_results": {"notes": ["Sound, from the elastic constants by the DFT code's BLYP: in a polycrystal 5.63 km/s lengthwise and 2.97 in shear, from a bulk modulus of 170 GPa, a shear modulus of 75.1 GPa and a density of 8.52 g/cm³. Its acoustic impedance is 47.9 MRayl.", "The three waves' speeds in km/s are 5.27, 3.40 and 3.40 along a. Over all directions they range from 2.43 to 5.94.", "Debye temperature: 435 K, from a mean speed of 3.29 km/s, which is over the single crystal's directions and weights the slowest waves most.", "Cahill's model gives 1.09 W/(m K) at 300 K for the conductivity that its lattice would have as a glass, which is roughly the least that it could have.", "In BLYP it is a metal, whose electrons carry and scatter heat, so Slack's estimate is left out."]}, "run_times": {"this_calculation": ["BLYP relaxation in a fixed cell for the elastic constants, 2 runs (1 atom, 32×32×32 k-mesh, spin-polarised, 1 step): 11 to 24 s each on 16 vCPUs.", "BLYP relaxation in a fixed cell for the elastic constants (1 atom, 32×32×32 k-mesh, spin-polarised, 1 step): 14 s on 4 vCPUs (Intel Xeon).", "Together these used 10 vCPU-minutes."]}}